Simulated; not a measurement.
{"formula": "NiTeF6", "space_group": "R-3", "property": "electric field gradients and quadrupole couplings", "method": {"name": "r²SCAN+U (U = 2.4 eV on Ni)", "program": "our DFT code", "known_error": "In our tests on 74 crystals, none a known magnet or with a U, 83 quadrupole couplings lay typically 10% from the measured ones, but small ones can be far off, and in four salts with nearly degenerate d orbitals Fe's Mössbauer splittings were mostly 1.6 to 3 times too large."}, "notes": ["The gradients are for atoms at rest. Vzz is the tensor's principal value of largest size. A coupling is the size of eQVzz/h, for the isotope's tabulated quadrupole moment Q (Stone, IAEA, INDC(NDS)-0833, 2021).", "Spin–orbit coupling is left out, which can move the gradients at and beside Te. In our tests it moved some heavy elements' by next to nothing, and Bi's in Bi₂Se₃ by over half.", "The gradient at Ni is less sure than the known error says. In our repeats of gradients over 0.3 × 10²¹ V/m² that passed our other checks, our DFT code's and VASP's sizes differed by over a quarter at 17 of 48 sites of Ni and 12 of 44 of Ir, against 4% of all others.", "The gradients are those of the magnetic state, whose order, uneven filling of the orbitals or slight distortion can give a site a gradient or an asymmetry that the structure's symmetry forbids. Where it makes a site's atoms differ, the largest is given. An NQR line leaves out the hyperfine field of that order, which would split it.", "The remaining notes are on the crystal's structure and ground state.", "In our tests on five chlorides and bromides, the gap in r²SCAN with a U was up to 1.5 eV too narrow. We have tested no fluoride, whose gap may be several eV too narrow.", "r²SCAN+U can choose the wrong magnetic order, or give one to a crystal that really has none."], "structure": {"cell": {"a": 5.211, "c": 14.27}, "sites": [["Ni", "3a", 0, 0, 0], ["Te", "3b", 0, 0, 0.5], ["F", "18f", 0.0086, 0.3691, 0.7487]], "relaxed_in": "r²SCAN+U (U = 2.4 eV on Ni)", "starting_structure": "a calculated one from the Alexandria database"}, "values": {"sites": {"Ni": {"Vzz_1e21_V_per_m2": -0.175, "asymmetry": 0.03, "Vzz_axis": "along c", "isotope": "61Ni", "quadrupole_coupling_size_MHz": 0.685, "highest_NQR_line_MHz": 0.343}, "Te": {"Vzz_1e21_V_per_m2": -1.31, "asymmetry": 0.16}, "F": {"Vzz_1e21_V_per_m2": 12.3, "asymmetry": 0.25}}}, "ground_state": {"method": "r²SCAN+U", "program": "our DFT code", "energy_above_hull_meV_per_atom": 108, "magnetic_order": "antiferromagnetic"}, "notes_on_the_results": {"notes": ["By Löwdin's projections, Ni's d orbitals hold 8.17 electrons, and dxy + dx²−y² − (dxz + dyz)/2 − dz² is +0.01, with z along the axis of Vzz. These counts move charge from anions to cations, so they compare only between sites with like neighbours, and to about 0.03 electron. A positive imbalance makes Vzz more positive, but uneven p orbitals, which aren't counted, often outweigh it."]}, "run_times": {"this_property": ["Our DFT code, r²SCAN+U single point with electric field gradients (16 atoms, 256 k-points, spin-polarised): 34 s on 16 vCPUs (AMD EPYC).", "Our DFT code, r²SCAN+U single point (16 atoms, 256 k-points, spin-polarised): 44 s on 16 vCPUs (AMD EPYC).", "Together these used 21 vCPU-minutes."]}}